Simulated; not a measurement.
{"material": "amorphous SiO₂/largely crystalline HfO₂ with an oxide layer of 75% La and 25% Nb", "family": "dipole layers between amorphous silica and largely crystalline hafnia", "design": {"dopant": "Nb", "codopant": "La", "share": 75}, "added_cations_1e14_per_cm2": {"La": 5.44, "Nb": 1.81}, "method": "Learned potentials made this structure. NEP89 quenched the two films, and PET-MAD relaxed them, and then, with every mass set to 25 u, melted the middle of the stack at 5000 K, held it at 3200 K for 4.5 ps, cooled it to 1400 K in 9 ps and then to 100 K, and relaxed it. r²SCAN at 500 eV (PAW, Γ point, dipole correction) then relaxed it for up to 12 steps, towards 0.12 eV/Å. Atoms tagged 0 stayed where the potentials put them, and those tagged 2 moved as one body. The undoped stacks' and crystalline oxides' values were calculated beforehand in the DFT code, with the same PAW files. A threshold shift is the vacuum step of a blank, which is the same stack with a layer of HfO₂, less this stack's.", "check_against_measurements": "This method missed its check: for six elements, differences between mean shifts were 0.32 V off, where 0.25 was allowed and predicting no change gives 0.44. That supports a large change's direction, and not its size. The other quantities are unchecked. No measured shift was compared for Nb.", "limits": "There is no silicon channel, gate metal or fixed charge, and the layer was put at the interface by hand. The potentials have no explicit long-range electrostatics. PET-MAD's energies favour large dipoles more than r²SCAN's do, so it probably exaggerates differences between layers. The slab's free faces can set its gap. The melt's height is fixed by an assumed volume for each oxide, which the added thickness mostly repeats.", "note": "This is one small glass. Its step scatters from glass to glass by 0.6 to 1.2 V, depending on the layer, so only the mean of many is a prediction. A state's shares are as the DFT code divides it among the atoms, and another division would give other shares.", "zero_of_the_shifts": "The blank only adds HfO₂ to HfO₂, which should shift nothing, yet its vacuum step lies 0.26 ± 0.05 V from that of the stack with no layer, for an unknown cause. So the zero of these shifts is unsure by about that much, and those from the blank were mostly more negative than the measured ones.", "threshold_shift_of_all_cells_V": {"mean": -0.548, "standard_error": 0.065, "cells": 128, "mean_from_the_stack_with_no_layer": -0.283}, "r2SCAN": {"vacuum_step_hafnia_less_silica_eV": -0.81, "slab_gap_eV": 3.724, "highest_filled_state_shares": {"O": 0.94, "Si": 0.0, "Hf": 0.03, "La": 0.02, "Nb": 0.0}, "lowest_empty_state_shares": {"O": 0.33, "Si": 0.0, "Hf": 0.05, "La": 0.11, "Nb": 0.52}, "threshold_shift_V": -0.834, "largest_force_left_eV_per_angstrom": 0.092, "dopants": {"La": {"effective_coordination_number": 5.63, "oxygen_bond_angstrom": 2.43, "share_of_its_oxygens_on_Si": 0.15, "share_of_its_oxygens_on_Hf": 0.65}, "Nb": {"effective_coordination_number": 4.15, "oxygen_bond_angstrom": 1.883, "share_of_its_oxygens_on_Si": 0.0, "share_of_its_oxygens_on_Hf": 0.44}}, "Si_O_Si_bridges": 45, "oxygens_on_one_Si": 6, "O_O_bonds": 0}, "structure_from_the_learned_potentials": {"cell_angstrom": [10.5, 10.5, 30.0], "elements": "O O O O O O Si Si Si O O O Si O Si Si Si Si O O O O O Si O O O Si O O Si O O O Si O O O Si O O Si O O O O O Si Si O Si O O O O O Si O O Si O Si O Si Si Si O O Si O O O O Hf Hf O Hf Hf O O Hf O O O Hf O O O O O O O Hf O Hf O O O O O Hf Hf O O O Hf Hf Hf O Hf O Hf O O O Hf O Hf O O O O O Hf O O O O O Hf O O Hf O Hf O O O Hf O O Hf Hf O La O O O O O La O La O Nb O La O La La O O Nb O O O", "tags": "1100110000001101000110000111010110110110110000010000101110000101010101111222211212222121212221212122212221121111211212122121111222121111111122121111111111111111111111", "positions_angstrom": [[0.999, 8.457, 15.16], [3.03, 5.414, 10.84], [2.245, 6.961, 6.155], [9.739, 0.756, 5.368], [0.728, 1.187, 11.207], [7.315, 10.117, 10.079], [4.377, 3.445, 6.936], [8.325, 4.834, 6.716], [2.793, 5.748, 7.083], [3.972, 4.904, 6.304], [1.731, 2.239, 9.006], [9.006, 8.667, 5.696], [5.197, 0.202, 12.392], [5.209, 6.601, 12.672], [6.05, 4.673, 8.944], [7.854, 0.278, 11.464], [5.438, 9.182, 6.772], [8.047, 7.608, 6.493], [8.058, 1.578, 7.139], [1.256, 3.642, 11.166], [3.88, 7.805, 10.755], [2.16, 9.079, 7.905], [0.265, 2.458, 6.945], [9.608, 6.411, 8.727], [4.755, 3.789, 8.496], [7.09, 3.92, 9.979], [2.75, 7.67, 13.233], [0.312, 10.158, 11.436], [3.973, 8.956, 6.097], [8.578, 6.646, 12.751], [6.451, 1.424, 7.016], [9.693, 2.844, 9.758], [2.75, 4.438, 13.2], [10.213, 9.863, 7.575], [9.523, 5.747, 11.831], [8.933, 4.219, 11.87], [1.187, 9.284, 5.498], [5.449, 5.917, 9.772], [1.897, 4.896, 11.93], [9.506, 5.06, 7.829], [9.368, 6.161, 10.272], [1.916, 8.934, 13.916], [5.422, 9.258, 8.415], [1.712, 4.614, 7.555], [3.032, 2.526, 6.822], [6.487, 8.022, 6.366], [5.645, 2.652, 6.304], [3.892, 6.429, 9.905], [9.346, 2.083, 6.279], [3.34, 6.514, 8.396], [2.411, 8.58, 6.369], [6.914, 4.845, 7.563], [6.806, 0.038, 12.653], [8.411, 7.38, 8.102], [0.592, 9.375, 10.064], [9.25, 10.098, 11.821], [0.714, 2.469, 10.257], [0.404, 7.352, 8.498], [8.251, 6.157, 5.779], [1.647, 2.975, 7.577], [6.047, 0.08, 6.213], [4.128, 7.8, 12.382], [5.942, 1.275, 8.549], [8.407, 3.252, 10.682], [10.173, 9.781, 5.954], [5.839, 10.441, 9.462], [8.738, 3.546, 5.795], [4.923, 0.318, 10.757], [0.667, 8.96, 8.519], [7.89, 1.895, 11.364], [4.719, 9.225, 12.798], [4.65, 1.498, 13.187], [3.628, 1.475, 18.709], [2.068, 4.393, 23.1], [9.065, 4.387, 23.106], [0.316, 0.252, 22.808], [0.321, 6.977, 24.201], [7.18, 8.27, 20.511], [5.541, 9.402, 21.011], [7.319, 5.502, 22.821], [6.875, 7.846, 17.216], [7.319, 0.253, 22.815], [5.57, 5.833, 24.632], [0.3, 2.973, 22.617], [3.817, 1.724, 24.201], [10.295, 6.513, 19.503], [2.066, 0.584, 24.618], [5.713, 1.451, 16.955], [5.565, 3.021, 24.585], [0.795, 9.032, 18.705], [2.076, 8.277, 24.564], [3.835, 8.226, 22.612], [0.312, 1.725, 24.2], [8.979, 4.256, 20.912], [3.826, 6.979, 24.2], [4.589, 6.704, 15.298], [9.072, 8.274, 24.578], [6.73, 4.628, 14.278], [2.072, 5.837, 24.624], [2.06, 3.023, 24.567], [5.572, 9.638, 23.096], [0.424, 8.167, 20.475], [9.068, 0.579, 24.626], [3.821, 0.253, 22.806], [5.576, 8.275, 24.576], [7.338, 2.661, 20.589], [5.384, 0.186, 18.473], [5.571, 4.388, 23.108], [9.165, 4.307, 17.12], [3.829, 2.748, 20.354], [2.179, 7.008, 20.642], [6.903, 6.518, 13.805], [5.563, 0.578, 24.624], [2.027, 1.578, 20.658], [2.151, 4.036, 20.926], [7.315, 1.725, 24.208], [1.369, 2.789, 16.215], [9.067, 9.638, 23.099], [2.052, 9.485, 20.953], [9.074, 5.831, 24.63], [3.825, 2.974, 22.619], [2.138, 10.494, 17.043], [3.823, 5.501, 22.816], [2.07, 0.171, 19.139], [8.767, 8.241, 17.246], [5.552, 4.052, 20.979], [6.043, 5.57, 17.24], [9.059, 3.022, 24.584], [7.313, 2.972, 22.623], [2.07, 9.642, 23.092], [9.063, 8.979, 20.917], [0.318, 5.499, 22.815], [3.904, 8.064, 20.491], [4.076, 4.143, 18.836], [0.28, 2.567, 20.559], [9.009, 1.637, 20.554], [5.771, 1.546, 20.071], [4.203, 6.821, 18.712], [5.635, 5.422, 19.386], [7.22, 3.87, 18.931], [0.315, 8.224, 22.615], [7.324, 6.978, 24.207], [8.968, 5.131, 19.052], [7.325, 8.223, 22.618], [3.166, 8.396, 16.662], [9.084, 1.666, 16.435], [2.544, 5.848, 16.783], [4.487, 3.697, 15.463], [6.921, 9.34, 18.829], [0.603, 5.85, 12.221], [10.183, 9.717, 16.699], [5.339, 9.177, 16.889], [3.393, 1.441, 15.755], [5.587, 6.857, 20.824], [4.27, 5.333, 16.379], [2.967, 9.958, 14.61], [4.862, 3.858, 12.983], [7.465, 6.634, 19.126], [2.005, 5.449, 19.046], [7.052, 3.258, 16.424], [0.193, 3.841, 18.968], [3.751, 9.425, 18.955], [10.395, 2.713, 17.24], [0.381, 1.384, 18.593], [7.17, 7.678, 15.27], [1.103, 9.601, 12.693]]}, "structure_after_r2SCAN": {"cell_angstrom": [10.5, 10.5, 30.0], "elements": "O O O O O O Si Si Si O O O Si O Si Si Si Si O O O O O Si O O O Si O O Si O O O Si O O O Si O O Si O O O O O Si Si O Si O O O O O Si O O Si O Si O Si Si Si O O Si O O O O Hf Hf O Hf Hf O O Hf O O O Hf O O O O O O O Hf O Hf O O O O O Hf Hf O O O Hf Hf Hf O Hf O Hf O O O Hf O Hf O O O O O Hf O O O O O Hf O O Hf O Hf O O O Hf O O Hf Hf O La O O O O O La O La O Nb O La O La La O O Nb O O O", "tags": "1100110000001101000110000111010110110110110000010000101110000101010101111222211212222121212221212122212221121111211212122121111222121111111122121111111111111111111111", "positions_angstrom": [[0.93, 8.26, 15.038], [3.006, 5.421, 10.825], [2.245, 6.961, 6.155], [9.739, 0.756, 5.368], [0.758, 1.204, 11.228], [7.335, 10.105, 10.072], [4.377, 3.445, 6.936], [8.325, 4.834, 6.716], [2.793, 5.748, 7.083], [3.972, 4.904, 6.304], [1.731, 2.239, 9.006], [9.006, 8.667, 5.696], [5.21, 0.078, 12.406], [5.188, 6.466, 12.62], [6.05, 4.673, 8.944], [7.866, 0.258, 11.467], [5.438, 9.182, 6.772], [8.047, 7.608, 6.493], [8.058, 1.578, 7.139], [1.189, 3.706, 11.074], [3.91, 7.797, 10.729], [2.16, 9.079, 7.905], [0.265, 2.458, 6.945], [9.608, 6.411, 8.727], [4.755, 3.789, 8.496], [7.09, 3.897, 9.954], [2.739, 7.544, 13.137], [0.341, 10.167, 11.441], [3.973, 8.956, 6.097], [8.516, 6.554, 12.759], [6.451, 1.424, 7.016], [9.664, 2.77, 9.723], [2.644, 4.385, 13.17], [10.213, 9.863, 7.575], [9.492, 5.719, 11.816], [8.95, 4.175, 11.831], [1.187, 9.284, 5.498], [5.453, 5.918, 9.753], [1.851, 4.914, 11.897], [9.506, 5.06, 7.829], [9.334, 6.166, 10.265], [1.901, 8.778, 13.862], [5.422, 9.258, 8.415], [1.712, 4.614, 7.555], [3.032, 2.526, 6.822], [6.487, 8.022, 6.366], [5.645, 2.652, 6.304], [3.894, 6.417, 9.9], [9.346, 2.083, 6.279], [3.34, 6.514, 8.396], [2.411, 8.58, 6.369], [6.914, 4.845, 7.563], [6.824, 0.001, 12.661], [8.411, 7.38, 8.102], [0.589, 9.402, 10.051], [9.28, 10.116, 11.838], [0.695, 2.463, 10.242], [0.404, 7.352, 8.498], [8.251, 6.157, 5.779], [1.647, 2.975, 7.577], [6.047, 0.08, 6.213], [4.148, 7.696, 12.351], [5.942, 1.275, 8.549], [8.394, 3.212, 10.658], [10.173, 9.781, 5.954], [5.856, 10.43, 9.463], [8.738, 3.546, 5.795], [4.939, 0.249, 10.772], [0.667, 8.96, 8.519], [7.861, 1.872, 11.359], [4.794, 9.084, 12.803], [4.588, 1.309, 13.232], [3.506, 1.11, 18.673], [1.93, 3.998, 23.085], [8.927, 3.992, 23.091], [0.178, -0.144, 22.794], [0.184, 6.581, 24.186], [7.05, 7.9, 20.507], [5.401, 9.027, 20.993], [7.181, 5.107, 22.806], [6.79, 7.526, 17.235], [7.181, -0.142, 22.8], [5.433, 5.438, 24.618], [0.163, 2.578, 22.602], [3.68, 1.328, 24.186], [10.155, 6.159, 19.489], [1.928, 0.188, 24.603], [5.653, 1.126, 16.995], [5.427, 2.626, 24.571], [0.657, 8.688, 18.69], [1.938, 7.881, 24.55], [3.697, 7.83, 22.598], [0.174, 1.33, 24.185], [8.844, 3.887, 20.897], [3.688, 6.584, 24.186], [4.46, 6.306, 15.234], [8.934, 7.879, 24.563], [6.646, 4.365, 14.212], [1.934, 5.442, 24.609], [1.922, 2.628, 24.552], [5.434, 9.243, 23.082], [0.285, 7.808, 20.451], [8.93, 0.183, 24.611], [3.683, -0.142, 22.792], [5.438, 7.88, 24.561], [7.204, 2.306, 20.572], [5.272, -0.177, 18.492], [5.433, 3.992, 23.094], [9.039, 3.974, 17.104], [3.694, 2.387, 20.33], [2.043, 6.65, 20.625], [6.838, 6.265, 13.773], [5.425, 0.183, 24.609], [1.898, 1.207, 20.634], [2.018, 3.659, 20.904], [7.177, 1.33, 24.193], [1.285, 2.476, 16.208], [8.929, 9.242, 23.084], [1.917, 9.117, 20.938], [8.936, 5.436, 24.615], [3.688, 2.579, 22.605], [1.998, 10.14, 17.027], [3.685, 5.105, 22.801], [1.944, -0.201, 19.125], [8.659, 7.946, 17.23], [5.414, 3.686, 20.964], [5.927, 5.242, 17.229], [8.921, 2.626, 24.569], [7.176, 2.576, 22.608], [1.932, 9.247, 23.078], [8.927, 8.603, 20.919], [0.18, 5.104, 22.8], [3.772, 7.689, 20.472], [3.942, 3.781, 18.81], [0.151, 2.202, 20.536], [8.872, 1.282, 20.506], [5.635, 1.185, 20.085], [4.069, 6.452, 18.69], [5.509, 5.056, 19.372], [7.084, 3.524, 18.911], [0.178, 7.829, 22.6], [7.186, 6.583, 24.193], [8.839, 4.768, 19.038], [7.187, 7.828, 22.603], [3.061, 8.067, 16.62], [8.994, 1.344, 16.391], [2.403, 5.552, 16.768], [4.38, 3.377, 15.479], [6.805, 8.991, 18.843], [0.565, 5.872, 12.201], [10.084, 9.436, 16.65], [5.228, 8.856, 16.888], [3.35, 1.134, 15.858], [5.454, 6.48, 20.812], [4.139, 5.014, 16.407], [2.99, 9.701, 14.623], [4.71, 3.653, 13.045], [7.346, 6.283, 19.122], [1.866, 5.099, 19.034], [6.963, 2.921, 16.371], [0.062, 3.491, 18.954], [3.626, 9.064, 18.942], [10.3, 2.392, 17.212], [0.268, 1.045, 18.555], [7.018, 7.344, 15.29], [1.164, 9.571, 12.659]]}, "run_times": ["melt and quench of 2 cells with the learned potential PET-MAD, 64 runs (166 atoms): 2,450 to 6,468 s each on 4 vCPUs (AMD EPYC, Intel Xeon).", "r²SCAN relaxation, 128 runs (166 atoms): 124 to 1,191 s each on 16 vCPUs (AMD EPYC, Intel Xeon).", "HSE06 single point, 4 runs (166 atoms): 526 to 824 s each on 16 vCPUs (AMD EPYC, Intel Xeon)."]}